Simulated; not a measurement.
{"formula": "PtTiS4", "space_group": "P2/m", "property": "refractive index and optical absorption", "method": {"name": "r²SCAN+rVV10 by independent particles, moved to HSE06's gap, without excitons, local fields, phonons or spin–orbit coupling", "program": "dft", "known_error": "In our tests on 54 crystals with direct gaps over 1.2 eV, it missed the refractive index measured below the gap by 3% on average, while Abbe numbers were about a quarter too high, and absorption near the edge was often only half the measured."}, "notes": ["Local fields would lower the index and the absorption most for light polarised perpendicular to its layers. In our tests on four layered semiconductors, that index less the one within the layers was 0.2 to 0.6 too high, so a large birefringence may be half the real one, and a small one many times too small or of the wrong sign. If p, d or f levels of Pt form a band edge, spin–orbit coupling mixes them, which can brighten a weak or forbidden transition, though not one that parity forbids.", "The onsets share the error of HSE06's gap. In our tests on nine compounds of Pd, Pt or Ir without moments, none an oxide, fluoride or chloride, HSE06 missed the measured gap by 0.3 eV on average, either way."], "caution": "Some of these results are doubtful; see the notes after them.", "values": {"refractive_index_at_long_wavelengths": 3.68, "electronic_permittivity": 13.6, "refractive_index_at_589_nm": 3.31, "refractive_index_at_589_nm_by_polarisation": {"along b": 2.49, "at 42° from c": 3.58, "at 41° from a": 3.75}, "birefringence_at_long_wavelengths": 0.882, "birefringence_at_589_nm": 1.253, "abbe_number": null, "onset_of_direct_absorption_at_1_per_μm_eV": 1.35, "onset_above_band_gap_eV": 0.15, "onset_of_direct_absorption_at_10_per_μm_eV": 1.46, "direct_absorption_at_589_nm_per_μm": 26, "efficiency_of_an_ideal_solar_cell_0.5_μm_thick_by_direct_absorption_percent": 28.9}, "structure": {"cell": {"a": 5.841, "b": 3.485, "c": 5.697, "beta": 91.35}, "sites": [["Pt", "1a", 0, 0, 0], ["Ti", "1e", 0.5, 0.5, 0], ["S", "2m", 0.3298, 0, 0.7525], ["S", "2n", 0.1619, 0.5, 0.2392]], "relaxed_in": "r²SCAN+rVV10", "starting_structure": "a calculated one from the Alexandria database"}, "ground_state": {"method": "r²SCAN+rVV10", "program": "dft", "energy_above_hull_meV_per_atom": 79, "magnetic_order": "none"}, "notes_on_the_results": {"notes": ["Every transition is moved up by 0.50 eV, which makes the least direct gap 1.29 eV, as in HSE06. The band gap in HSE06 is 1.19 eV, and without phonons nothing is absorbed between the two.", "The transition across r²SCAN+rVV10's least direct gap, at Γ, is weak: its Kane energy 2|p|²/m is 0.13 eV, as a mean over polarisations. The first transition at that point whose mean Kane energy is 1 eV or more lies 2.21 eV higher.", "The polarisations' onsets lie close together: their spread, from where one reaches 1 per μm to where all do, is 0.08 eV.", "Up to 8 eV, the mean ε₂, smoothed by 0.1 eV, has peaks of 18 at 1.7 eV, 14 at 3.4 eV and 13 at 4.6 eV.", "Light of 589 nm lies above the direct gap, so the index there is the real part of a complex one, which we haven't tested and which can change fast with the wavelength. The mean index rises by 0.4019 from 656 to 486 nm, for an Abbe number of 5.8, which doesn't count, since the crystal absorbs at or near those wavelengths.", "Sunlight (AM1.5G) offers 40.3 mA/cm² above the band gap of 1.19 eV, of which a film 500 nm thick on a mirror, with no reflection at its front, absorbs 35.0 by direct transitions. With only the radiative loss of a perfect absorber with that gap, a film's efficiency would be 28.9%.", "The remaining notes are on the crystal's structure and ground state.", "At its size, the gap in r²SCAN+rVV10 is typically 20 to 40% too narrow, by our tests, and can be under half the real one."]}, "run_times": {"this_property": ["HSE06 single point with band energies (6 atoms, 128 k-points, bands at 9 k-points): 18 s on 16 vCPUs (AMD EPYC).", "r²SCAN+rVV10 single point with independent-particle optics (6 atoms, 252 k-points, 63-point k-mesh for the optics, 61 bands, k·p interpolation between the k-points): 32 s on 4 vCPUs (AMD EPYC).", "r²SCAN+rVV10 single point with independent-particle optics (6 atoms, 252 k-points, 1 k-point for the optics, 20 empty bands): 19 s on 4 vCPUs (AMD EPYC).", "Together these used 8.2 vCPU-minutes."]}}